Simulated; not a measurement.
{"formula": "Tl3CuZn2F9", "space_group": "C2/m", "property": "orbital make-up of the electronic states", "method": {"name": "r²SCAN+U (U = 3 eV on Cu), with Löwdin's projections of the states", "program": "our DFT code", "known_error": "In our tests on eleven compounds of Cr to Ni, VASP's U, which acts on other orbitals than our DFT code's, gave the d states 1 to 9 points more of the valence edge, in one made the lowest empty state another band's, and moved the d states' centre up by up to 0.4 eV and the anion's p down by up to 0.6 in the five where those were compared, while another choice of orbitals often changes a share by 10 to 60% of itself."}, "notes": ["Our DFT code projects the states on free atoms' orbitals, made orthogonal by Löwdin's method, and our own script averages over energy, so counts and shares are approximate.", "A shell's centre is the mean energy of the middle 80% of its filled states, over all its element's atoms, and its marks are the means around their 10% and 90% points. Its count includes its share of the bonds, so a formally empty shell has one too.", "What a shell has below the lowest energy that is counted, as in the 2s bands of N, O and F, is left out, so its count can be short.", "In our tests against measurement (in arXiv:1505.05245 and arXiv:2007.11150), r²SCAN put the d states of Zn and Cd 1.6 to 3.2 eV too high.", "Energies are from the valence-band top, and states are counted down to −12 eV, or −17 for Tl 6s and Zn 3d. A shell may have gaps between its marks, so its centre is a mean and needn't be a level. Weight in a distant band can pull a mark far out, and the centre too.", "The U lowers the filled states of the shell that it acts on and raises the empty ones, so these figures depend on its size.", "The shares of the highest filled and the lowest empty state are means over any states that are degenerate with them. Those within 0.3 eV can differ, since a flatter band nearby can outweigh that state.", "The rest of the states lies in shells that aren't named, such as most elements' outer s, or in no orbital, as between the atoms. Most metals' empty p shells aren't projected on, so their neighbours' counts and shares take in part of that weight.", "These states are calculated without spin–orbit coupling, which would split Tl 6p.", "The remaining notes are on the crystal's structure and ground state.", "In our tests on five chlorides and bromides, the gap in r²SCAN with a U was up to 1.5 eV too narrow. We have tested no fluoride, whose gap may be several eV too narrow.", "r²SCAN+U can choose the wrong magnetic order, or give one to a crystal that really has none.", "Where Cu is beyond divalent, the gap and the moments can be false: r²SCAN with a U gave both to LaCuO₃, whose films are paramagnetic metals (Wang et al., arXiv:2504.07369, 2025).", "With a U, an order of the d orbitals can distort a crystal far more than it really does."], "caution": "The crystal's structure or ground state is in some doubt; see the notes after the results.", "structure": {"cell": {"a": 10.261, "b": 5.744, "c": 7.156, "beta": 92.5}, "sites": [["Tl", "2a", 0, 0, 0], ["Tl", "4i", 0.3291, 0, 0.6645], ["Cu", "2c", 0, 0, 0.5], ["Zn", "4i", 0.3373, 0, 0.1647], ["F", "2b", 0, 0.5, 0], ["F", "4e", 0.25, 0.25, 0], ["F", "4i", 0.1844, 0, 0.327], ["F", "8j", 0.0749, 0.2417, 0.6644]], "relaxed_in": "r²SCAN+U (U = 3 eV on Cu)", "starting_structure": "a calculated one from the Alexandria database"}, "values": {"filled_shells": {"Tl 6s": {"electrons_per_atom": 1.9, "centre_eV": -1.88, "lower_mark_eV": -5.3, "upper_mark_eV": -0.2}, "Tl 6p": {"electrons_per_atom": 0.5, "centre_eV": -3.55, "lower_mark_eV": -5.2, "upper_mark_eV": -1.7}, "Cu 3d": {"electrons_per_atom": 9.1, "centre_eV": -3.63, "lower_mark_eV": -5.9, "upper_mark_eV": -1.7}, "Zn 3d": {"electrons_per_atom": 10.0, "centre_eV": -4.14, "lower_mark_eV": -5.6, "upper_mark_eV": -2.2}, "F 2p": {"electrons_per_atom": 5.7, "centre_eV": -3.31, "lower_mark_eV": -5.5, "upper_mark_eV": -1.6}}, "shares_within_0.3_eV_of_the_valence_band_top_percent": {"Tl 6s": 58, "F 2p": 40, "Tl 6p": 1, "Zn 3d": 1, "the rest": 1}, "shares_within_0.3_eV_of_the_conduction_band_bottom_percent": {"Cu 3d": 78, "F 2p": 17, "Zn 3d": 1, "the rest": 4}, "shares_of_the_highest_filled_state_percent": {"Tl 6s": 59, "F 2p": 39, "Zn 3d": 1, "the rest": 1}, "shares_of_the_lowest_empty_state_percent": {"Cu 3d": 78, "F 2p": 16, "Tl 6p": 1, "the rest": 5}}, "ground_state": {"method": "r²SCAN+U", "program": "our DFT code", "energy_above_hull_meV_per_atom": 9, "magnetic_order": "antiferromagnetic"}, "notes_on_the_results": {"notes": ["The remaining notes are on the crystal's structure and ground state.", "The crystal's relaxation began in space group P-3m1 with 15 atoms in the primitive cell, and didn't keep that symmetry.", "The electrons with a U may settle in several states, and this is the lowest that a search found in this cell."]}, "run_times": {"this_property": ["Our DFT code, r²SCAN+U single point with density of states (30 atoms, 45 k-points, 490-point k-mesh for the density of states, spin-polarised): 5.8 min on 16 vCPUs (Intel Xeon)."]}}